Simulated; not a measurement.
{"formula": "Mo2OsB2", "space_group": "Pnnm", "property": "orbital make-up of the electronic states", "method": {"name": "r²SCAN, with Löwdin's projections of the states", "program": "our DFT code", "known_error": "In our tests on 61 crystals, our DFT code and VASP agreed within 0.05 eV on a centre and 1 point on a share nine times in ten, but another choice of orbitals often changes a share by 10 to 60% of itself, and typically moves a centre by 0.1 eV, or by 0.3 for an early metal's d and 0.7 for a metal's p."}, "notes": ["Our DFT code projects the states on free atoms' orbitals, made orthogonal by Löwdin's method, and our own script averages over energy, so counts and shares are approximate.", "A shell's centre is the mean energy of the middle 80% of its filled states, over all its element's atoms, and its marks are the means around their 10% and 90% points. Its count includes its share of the bonds, so a formally empty shell has one too.", "Energies are from the Fermi level, and states are counted down to −12 eV, or −17 for Mo 4d and B 2p. A shell may have gaps between its marks, so its centre is a mean and needn't be a level. Weight in a distant band can pull a mark far out, and the centre too.", "Densities of states are of both spins, and are converged to about 5%, except beside narrow peaks and in dips. Those at the Fermi level are averaged over about 0.1 eV, so beside a steep edge they take in its tail.", "The rest of the states lies in shells that aren't named, such as most elements' outer s, or in no orbital, as between the atoms. Most metals' empty p shells aren't projected on, so their neighbours' counts and shares take in part of that weight.", "These states are calculated without spin–orbit coupling, which would split Os 5d."], "values": {"filled_shells": {"Mo 4d": {"electrons_per_atom": 5.1, "centre_eV": -3.76, "lower_mark_eV": -7.7, "upper_mark_eV": -0.8}, "Os 5d": {"electrons_per_atom": 6.8, "centre_eV": -3.92, "lower_mark_eV": -6.6, "upper_mark_eV": -1.1}, "B 2p": {"electrons_per_atom": 2.5, "centre_eV": -5.47, "lower_mark_eV": -9.1, "upper_mark_eV": -2.5}}, "states_at_the_fermi_level_per_eV_per_atom": 0.56, "mean_states_per_eV_per_atom_in_ranges_from_the_fermi_level": {"−1.5 to 0 eV": 0.4, "−0.3 to 0 eV": 0.52, "0 to 0.3 eV": 0.51, "0 to 1.5 eV": 0.61}, "shares_at_the_fermi_level_percent": {"Mo 4d": 62, "Os 5d": 27, "B 2p": 7, "the rest": 4}, "states_at_the_fermi_level_per_eV_per_atom_of_its_element": {"Mo 4d": 0.87, "Os 5d": 0.77, "B 2p": 0.1}}, "structure": {"cell": {"a": 7.539, "b": 9.607, "c": 3.063}, "sites": [["Mo", "4g", 0.0759, 0.1392, 0], ["Mo", "4g", 0.3074, 0.8687, 0], ["Os", "4g", 0.1184, 0.6064, 0], ["B", "4g", 0.3782, 0.2664, 0], ["B", "4g", 0.3855, 0.4602, 0]], "relaxed_in": "r²SCAN", "starting_structure": "a calculated one from the Materials Project"}, "ground_state": {"method": "r²SCAN", "program": "our DFT code", "energy_above_hull_meV_per_atom": 50, "magnetic_order": "none"}, "notes_on_the_results": {"notes": ["Within 1.5 eV of the Fermi level the density of states, per eV and atom and averaged over about 0.1 eV, is highest (0.86) at +0.95 eV. Within 1.5 eV of the Fermi level it is lowest (0.27) at the lower end of that range."]}, "run_times": {"this_property": ["Our DFT code, r²SCAN single point with density of states (20 atoms, 240 k-points, 1,323-point k-mesh for the density of states): 49 s on 16 vCPUs (AMD EPYC)."]}}